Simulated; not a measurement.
{"material": "amorphous SiO₂/largely crystalline HfO₂ with an oxide layer of 75% Al and 25% La", "family": "dipole layers between amorphous silica and largely crystalline hafnia", "design": {"dopant": "Al", "codopant": "La", "share": 25}, "added_cations_1e14_per_cm2": {"Al": 5.44, "La": 1.81}, "method": "Learned potentials made this structure. NEP89 quenched the two films, and PET-MAD relaxed them, and then, with every mass set to 25 u, melted the middle of the stack at 5000 K, held it at 3200 K for 4.5 ps, cooled it to 1400 K in 9 ps and then to 100 K, and relaxed it. r²SCAN at 500 eV (PAW, Γ point, dipole correction) then relaxed it for up to 12 steps, towards 0.12 eV/Å. Atoms tagged 0 stayed where the potentials put them, and those tagged 2 moved as one body. The undoped stacks' and crystalline oxides' values were calculated beforehand in the DFT code, with the same PAW files. A threshold shift is the vacuum step of a blank, which is the same stack with a layer of HfO₂, less this stack's.", "check_against_measurements": "This method missed its check: for six elements, differences between mean shifts were 0.32 V off, where 0.25 was allowed and predicting no change gives 0.44. That supports a large change's direction, and not its size. The other quantities are unchecked. Measured with Al alone, in other stacks: +40 mV for each 10¹⁴/cm² (Suarez-Segovia et al., IEEE Electron Device Letters), and +0.12 V for 0.56 nm of its oxide (Zheng et al., IEEE Transactions on Electron Devices, 2022).", "limits": "There is no silicon channel, gate metal or fixed charge, and the layer was put at the interface by hand. The potentials have no explicit long-range electrostatics. PET-MAD's energies favour large dipoles more than r²SCAN's do, so it probably exaggerates differences between layers. The slab's free faces can set its gap. The melt's height is fixed by an assumed volume for each oxide, which the added thickness mostly repeats.", "note": "This is one small glass. Its step scatters from glass to glass by 0.6 to 1.2 V, depending on the layer, so only the mean of many is a prediction. A state's shares are as the DFT code divides it among the atoms, and another division would give other shares.", "zero_of_the_shifts": "The blank only adds HfO₂ to HfO₂, which should shift nothing, yet its vacuum step lies 0.26 ± 0.05 V from that of the stack with no layer, for an unknown cause. So the zero of these shifts is unsure by about that much, and those from the blank were mostly more negative than the measured ones. This layer's mean shift is negative from the blank and positive from the stack with no layer, so the calculation doesn't show which way it moves a threshold.", "threshold_shift_of_all_cells_V": {"mean": -0.22, "standard_error": 0.081, "cells": 126, "mean_from_the_stack_with_no_layer": 0.052}, "left_out_of_the_mean_because": "the gap was under 0.2 eV", "r2SCAN": {"vacuum_step_hafnia_less_silica_eV": -3.403, "slab_gap_eV": 0.04, "highest_filled_state_shares": {"O": 0.95, "Si": 0.05, "Hf": 0.0, "Al": 0.0, "La": 0.0}, "lowest_empty_state_shares": {"O": 0.41, "Si": 0.0, "Hf": 0.59, "Al": 0.0, "La": 0.0}, "threshold_shift_V": 1.818, "largest_force_left_eV_per_angstrom": 0.599, "dopants": {"Al": {"effective_coordination_number": 4.42, "oxygen_bond_angstrom": 1.825, "share_of_its_oxygens_on_Si": 0.45, "share_of_its_oxygens_on_Hf": 0.45}, "La": {"effective_coordination_number": 4.63, "oxygen_bond_angstrom": 2.418, "share_of_its_oxygens_on_Si": 0.55, "share_of_its_oxygens_on_Hf": 0.45}}, "Si_O_Si_bridges": 42, "oxygens_on_one_Si": 12, "O_O_bonds": 0}, "structure_from_the_learned_potentials": {"cell_angstrom": [10.5, 10.5, 29.0], "elements": "O O Si O O O O Si O O O Si O O O Si O Si Si O O O O O O O Si O Si Si O O O Si O O Si O Si O Si O O O O Si O O Si O Si O O O O Si O O Si O O Si Si O O Si Si O Si Si O O O Hf O Hf O Hf Hf Hf Hf Hf O O O O O Hf O O O O O O O Hf O Hf O Hf O Hf O O Hf O Hf O Hf O O O Hf O O O O Hf O O O O O Hf O Hf Hf O O O Hf O Hf O O O O Hf O Hf O O O O Al O La O O O Al Al O Al O Al La O O O O O O Al", "tags": "01110110011110011111010011011001010100000110011000001100011110110000110111122212122222121112121122212221112212111122212212121121121111112222212111111111111111111111", "positions_angstrom": [[8.967, 6.445, 8.52], [7.72, 2.011, 12.824], [10.489, 4.347, 14.813], [4.928, 7.072, 9.765], [9.405, 0.626, 8.406], [5.65, 6.258, 12.256], [9.522, 5.187, 10.81], [9.169, 3.607, 6.651], [5.308, 5.463, 5.692], [6.668, 1.437, 15.345], [0.01, 7.021, 12.847], [6.442, 7.643, 11.776], [3.19, 6.988, 11.589], [7.286, 8.563, 8.284], [1.901, 3.538, 7.933], [8.83, 0.966, 12.397], [8.67, 0.222, 10.981], [1.979, 4.288, 9.343], [9.764, 10.407, 9.796], [3.034, 9.204, 10.02], [4.008, 9.13, 7.773], [3.567, 4.746, 9.528], [6.119, 5.39, 8.125], [0.86, 5.498, 9.193], [2.524, 1.747, 11.909], [7.444, 5.853, 15.559], [3.455, 10.267, 8.768], [8.344, 5.518, 13.049], [1.072, 1.845, 11.247], [6.698, 5.622, 6.573], [3.082, 10.198, 5.611], [0.668, 0.564, 10.307], [2.336, 0.606, 7.944], [7.903, 8.969, 14.318], [7.866, 4.524, 6.226], [0.251, 4.504, 13.228], [9.377, 0.523, 6.779], [7.292, 7.122, 6.217], [1.704, 3.716, 6.33], [3.676, 7.601, 5.477], [1.979, 0.696, 6.349], [10.32, 1.709, 12.403], [5.256, 8.737, 11.501], [3.804, 6.419, 7.657], [4.608, 0.813, 9.291], [4.023, 5.877, 12.48], [4.792, 2.029, 13.123], [8.884, 2.026, 6.327], [8.414, 7.812, 9.194], [9.402, 3.874, 8.236], [4.685, 5.792, 8.848], [0.396, 0.261, 6.202], [1.234, 3.256, 10.408], [2.24, 2.168, 17.768], [2.661, 4.949, 5.767], [9.754, 5.168, 9.141], [0.123, 4.007, 5.969], [10.442, 5.913, 15.432], [7.712, 4.791, 14.321], [3.646, 6.155, 14.021], [7.606, 7.49, 10.624], [7.172, 8.71, 6.65], [9.836, 5.616, 12.352], [6.314, 4.041, 14.225], [8.358, 9.813, 6.281], [4.127, 9.036, 6.156], [3.829, 6.07, 6.074], [2.122, 2.226, 5.774], [3.996, 8.091, 10.674], [3.416, 2.79, 12.828], [5.762, 9.239, 5.984], [9.674, 8.8, 9.529], [5.77, 4.739, 17.911], [7.432, 3.366, 18.262], [2.164, 9.948, 17.779], [3.947, 9.528, 21.988], [0.445, 5.646, 23.468], [2.194, 1.691, 23.091], [3.956, 8.557, 18.068], [7.442, 4.284, 21.998], [5.716, 6.065, 19.432], [2.195, 6.943, 23.096], [9.185, 5.694, 21.516], [7.447, 8.091, 23.523], [9.182, 0.443, 21.505], [0.444, 8.089, 23.519], [3.97, 9.849, 19.76], [0.444, 4.28, 21.993], [5.74, 10.094, 17.734], [0.62, 3.384, 15.948], [9.19, 2.291, 17.756], [5.697, 8.413, 21.707], [5.754, 2.254, 17.989], [2.194, 5.693, 21.513], [0.361, 7.159, 19.524], [0.515, 8.601, 18.017], [7.442, 2.838, 23.521], [7.444, 9.53, 21.988], [9.191, 3.167, 21.704], [9.181, 6.044, 19.448], [9.194, 8.413, 21.704], [0.443, 9.528, 21.99], [7.439, 0.396, 23.462], [0.313, 4.588, 19.796], [7.397, 8.712, 18.029], [0.436, 9.818, 19.741], [9.19, 1.693, 23.09], [5.693, 3.167, 21.707], [2.222, 0.742, 19.373], [5.696, 5.695, 21.515], [8.908, 3.79, 14.92], [5.745, 7.468, 17.766], [0.576, 3.405, 18.106], [7.526, 1.876, 19.667], [3.946, 0.394, 23.461], [2.196, 3.164, 21.702], [0.445, 2.837, 23.514], [9.245, 0.766, 19.364], [5.692, 0.444, 21.503], [3.945, 8.088, 23.519], [7.499, 4.595, 19.857], [2.195, 8.414, 21.704], [7.486, 7.192, 19.526], [5.696, 6.942, 23.101], [3.889, 0.678, 15.787], [3.981, 3.374, 18.22], [5.692, 1.689, 23.091], [7.445, 9.83, 19.722], [2.189, 4.692, 18.015], [0.436, 0.396, 23.461], [5.686, 0.797, 19.432], [9.236, 10.055, 17.687], [2.206, 6.056, 19.442], [9.038, 4.926, 17.692], [3.993, 7.114, 19.609], [0.474, 1.879, 19.533], [7.441, 5.647, 23.478], [9.193, 6.944, 23.1], [3.941, 2.836, 23.521], [3.945, 4.28, 21.995], [2.192, 0.441, 21.508], [3.906, 3.53, 16.247], [3.944, 5.646, 23.47], [3.992, 4.632, 19.872], [5.619, 0.184, 15.966], [9.017, 8.003, 15.008], [9.695, 1.168, 15.606], [6.929, 9.339, 15.598], [3.92, 1.854, 19.666], [2.518, 2.962, 14.141], [0.17, 7.561, 14.526], [6.308, 2.28, 13.841], [8.787, 10.302, 13.695], [8.938, 6.261, 16.372], [1.404, 0.816, 15.536], [2.48, 9.885, 15.893], [4.858, 5.646, 15.689], [9.144, 7.493, 17.62], [2.197, 7.446, 17.932], [3.816, 8.673, 16.105], [3.712, 4.298, 12.184], [1.013, 8.65, 15.684], [7.172, 8.255, 13.108], [2.77, 2.16, 15.661]]}, "structure_after_r2SCAN": {"cell_angstrom": [10.5, 10.5, 29.0], "elements": "O O Si O O O O Si O O O Si O O O Si O Si Si O O O O O O O Si O Si Si O O O Si O O Si O Si O Si O O O O Si O O Si O Si O O O O Si O O Si O O Si Si O O Si Si O Si Si O O O Hf O Hf O Hf Hf Hf Hf Hf O O O O O Hf O O O O O O O Hf O Hf O Hf O Hf O O Hf O Hf O Hf O O O Hf O O O O Hf O O O O O Hf O Hf Hf O O O Hf O Hf O O O O Hf O Hf O O O O Al O La O O O Al Al O Al O Al La O O O O O O Al", "tags": "01110110011110011111010011011001010100000110011000001100011110110000110111122212122222121112121122212221112212111122212212121121121111112222212111111111111111111111", "positions_angstrom": [[8.967, 6.445, 8.52], [8.062, 2.022, 12.866], [11.033, 4.472, 14.585], [4.957, 7.03, 9.827], [9.405, 0.626, 8.406], [5.686, 6.364, 12.483], [9.532, 5.166, 10.776], [9.169, 3.607, 6.651], [5.308, 5.463, 5.692], [6.727, 1.155, 14.998], [0.306, 7.103, 12.585], [6.516, 7.694, 11.834], [3.233, 7.11, 11.647], [7.286, 8.563, 8.284], [1.901, 3.538, 7.933], [9.076, 0.928, 12.335], [8.782, 0.227, 10.942], [1.99, 4.3, 9.318], [9.851, 10.383, 9.741], [3.036, 9.181, 10.022], [4.008, 9.13, 7.773], [3.561, 4.762, 9.52], [6.119, 5.39, 8.125], [0.86, 5.498, 9.193], [2.726, 1.762, 11.765], [7.915, 5.82, 15.52], [3.455, 10.267, 8.768], [8.654, 5.598, 13.037], [1.246, 1.806, 11.152], [6.698, 5.622, 6.573], [3.082, 10.198, 5.611], [0.769, 0.523, 10.25], [2.336, 0.606, 7.944], [8.269, 8.93, 14.255], [7.866, 4.524, 6.226], [0.592, 4.6, 12.982], [9.377, 0.523, 6.779], [7.292, 7.122, 6.217], [1.704, 3.716, 6.33], [3.676, 7.601, 5.477], [1.979, 0.696, 6.349], [10.568, 1.635, 12.385], [5.33, 8.765, 11.514], [3.804, 6.419, 7.657], [4.608, 0.813, 9.291], [4.018, 5.977, 12.496], [5.032, 2.248, 12.874], [8.884, 2.026, 6.327], [8.414, 7.812, 9.194], [9.402, 3.874, 8.236], [4.685, 5.792, 8.848], [0.396, 0.261, 6.202], [1.278, 3.252, 10.392], [2.583, 2.448, 17.55], [2.661, 4.949, 5.767], [9.754, 5.168, 9.141], [0.123, 4.007, 5.969], [10.968, 6.034, 15.19], [8.157, 4.754, 14.288], [3.57, 6.173, 14.045], [7.642, 7.499, 10.662], [7.172, 8.71, 6.65], [10.079, 5.693, 12.208], [6.778, 3.959, 14.269], [8.358, 9.813, 6.281], [4.127, 9.036, 6.156], [3.829, 6.07, 6.074], [2.122, 2.226, 5.774], [4.061, 8.142, 10.661], [3.59, 2.878, 12.62], [5.762, 9.239, 5.984], [9.704, 8.777, 9.513], [6.102, 5.029, 17.646], [7.809, 3.678, 18.016], [2.533, 10.199, 17.526], [4.331, 9.892, 21.725], [0.83, 6.011, 23.205], [2.578, 2.056, 22.828], [4.316, 8.853, 17.883], [7.827, 4.648, 21.735], [6.087, 6.375, 19.154], [2.58, 7.308, 22.833], [9.569, 6.059, 21.253], [7.831, 8.456, 23.259], [9.567, 0.808, 21.242], [0.829, 8.454, 23.255], [4.312, 10.146, 19.526], [0.829, 4.645, 21.73], [6.022, 10.345, 17.524], [1.164, 3.591, 15.794], [9.513, 2.546, 17.51], [6.082, 8.778, 21.444], [6.16, 2.552, 17.698], [2.578, 6.058, 21.249], [0.765, 7.491, 19.275], [0.872, 8.891, 17.774], [7.826, 3.203, 23.257], [7.828, 9.894, 21.725], [9.576, 3.532, 21.441], [9.579, 6.368, 19.173], [9.578, 8.778, 21.441], [0.828, 9.893, 21.726], [7.823, 0.761, 23.199], [0.708, 4.933, 19.595], [7.754, 8.981, 17.717], [0.825, 10.141, 19.49], [9.575, 2.058, 22.827], [6.077, 3.532, 21.443], [2.577, 1.051, 19.098], [6.08, 6.06, 21.251], [9.45, 3.846, 14.791], [6.051, 7.738, 17.542], [0.892, 3.722, 17.909], [7.889, 2.227, 19.438], [4.33, 0.758, 23.198], [2.58, 3.529, 21.438], [0.829, 3.202, 23.25], [9.594, 1.061, 19.094], [6.076, 0.809, 21.239], [4.329, 8.453, 23.255], [7.878, 4.934, 19.581], [2.579, 8.779, 21.441], [7.865, 7.494, 19.242], [6.08, 7.307, 22.838], [3.989, 1.049, 15.595], [4.354, 3.668, 17.95], [6.077, 2.054, 22.828], [7.816, 10.182, 19.442], [2.547, 4.956, 17.819], [0.821, 0.761, 23.198], [6.084, 1.113, 19.146], [9.641, 10.294, 17.457], [2.589, 6.363, 19.178], [9.612, 5.165, 17.483], [4.359, 7.441, 19.406], [0.82, 2.194, 19.304], [7.826, 6.012, 23.215], [9.578, 7.309, 22.837], [4.326, 3.201, 23.257], [4.329, 4.645, 21.732], [2.576, 0.806, 21.245], [4.178, 3.835, 15.998], [4.329, 6.011, 23.207], [4.383, 4.95, 19.614], [5.544, 0.14, 15.726], [9.463, 7.928, 14.775], [9.898, 1.373, 15.326], [7.497, 9.246, 15.669], [4.303, 2.148, 19.383], [2.672, 3.078, 13.923], [0.667, 7.65, 14.226], [6.516, 2.259, 13.681], [9.086, 10.238, 13.592], [9.437, 6.521, 16.067], [1.519, 1.019, 15.412], [2.738, 10.193, 15.63], [5.293, 5.785, 15.318], [9.554, 7.724, 17.376], [2.604, 7.725, 17.641], [4.366, 9.173, 15.807], [3.808, 4.431, 12.07], [1.47, 8.82, 15.335], [7.296, 8.288, 13.166], [2.869, 2.494, 15.542]]}, "run_times": ["melt and quench of 2 cells with the learned potential PET-MAD, 64 runs (164 atoms): 3,128 to 5,920 s each on 4 vCPUs (AMD EPYC).", "r²SCAN relaxation, 128 runs (164 atoms): 128 to 1,549 s each on 16 vCPUs (AMD EPYC, Intel Xeon).", "HSE06 single point, 4 runs (164 atoms): 584 to 747 s each on 16 vCPUs (Intel Xeon)."]}